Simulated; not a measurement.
{"material": "amorphous SiO₂/largely crystalline HfO₂ with an oxide layer of 75% Ga and 25% Te", "family": "dipole layers between amorphous silica and largely crystalline hafnia", "design": {"dopant": "Te", "codopant": "Ga", "share": 75}, "added_cations_1e14_per_cm2": {"Ga": 5.44, "Te": 1.81}, "method": "Learned potentials made this structure. NEP89 quenched the two films, and PET-MAD relaxed them, and then, with every mass set to 25 u, melted the middle of the stack at 5000 K, held it at 3200 K for 4.5 ps, cooled it to 1400 K in 9 ps and then to 100 K, and relaxed it. r²SCAN at 500 eV (PAW, Γ point, dipole correction) then relaxed it for up to 12 steps, towards 0.12 eV/Å. Atoms tagged 0 stayed where the potentials put them, and those tagged 2 moved as one body. The undoped stacks' and crystalline oxides' values were calculated beforehand in the DFT code, with the same PAW files. A threshold shift is the vacuum step of a blank, which is the same stack with a layer of HfO₂, less this stack's.", "check_against_measurements": "This method missed its check: for six elements, differences between mean shifts were 0.32 V off, where 0.25 was allowed and predicting no change gives 0.44. That supports a large change's direction, and not its size. The other quantities are unchecked. No measured shift was compared for Ga. No measured shift was compared for Te.", "limits": "There is no silicon channel, gate metal or fixed charge, and the layer was put at the interface by hand. The potentials have no explicit long-range electrostatics. PET-MAD's energies favour large dipoles more than r²SCAN's do, so it probably exaggerates differences between layers. The slab's free faces can set its gap. The melt's height is fixed by an assumed volume for each oxide, which the added thickness mostly repeats.", "note": "This is one small glass. Its step scatters from glass to glass by 0.6 to 1.2 V, depending on the layer, so only the mean of many is a prediction. A state's shares are as the DFT code divides it among the atoms, and another division would give other shares.", "zero_of_the_shifts": "The blank only adds HfO₂ to HfO₂, which should shift nothing, yet its vacuum step lies 0.26 ± 0.05 V from that of the stack with no layer, for an unknown cause. So the zero of these shifts is unsure by about that much, and those from the blank were mostly more negative than the measured ones. This layer's mean shift is negative from the blank and positive from the stack with no layer, so the calculation doesn't show which way it moves a threshold.", "threshold_shift_of_all_cells_V": {"mean": -0.071, "standard_error": 0.067, "cells": 128, "mean_from_the_stack_with_no_layer": 0.193}, "r2SCAN": {"vacuum_step_hafnia_less_silica_eV": -1.311, "slab_gap_eV": 3.437, "highest_filled_state_shares": {"O": 0.93, "Si": 0.0, "Hf": 0.04, "Ga": 0.02, "Te": 0.0}, "lowest_empty_state_shares": {"O": 0.47, "Si": 0.01, "Hf": 0.02, "Ga": 0.13, "Te": 0.37}, "threshold_shift_V": -0.312, "largest_force_left_eV_per_angstrom": 0.108, "dopants": {"Ga": {"effective_coordination_number": 3.81, "oxygen_bond_angstrom": 1.863, "share_of_its_oxygens_on_Si": 0.35, "share_of_its_oxygens_on_Hf": 0.29}, "Te": {"effective_coordination_number": 2.96, "oxygen_bond_angstrom": 1.884, "share_of_its_oxygens_on_Si": 0.0, "share_of_its_oxygens_on_Hf": 0.33}}, "Si_O_Si_bridges": 45, "oxygens_on_one_Si": 6, "O_O_bonds": 0}, "structure_from_the_learned_potentials": {"cell_angstrom": [10.5, 10.5, 29.0], "elements": "O Si O Si O O O Si Si Si Si O O O O O O O Si O O O O O O O O Si Si O O O Si Si Si Si O O O O O Si O Si Si O O Si O O O Si Si Si O O Si O O O O O O O O O O Si Si O O Si O O O O Hf O Hf O Hf O O O O O O O Hf O O O O Hf O Hf Hf Hf Hf Hf O O O O O O O O Hf Hf O O O O O O O O Hf Hf O O Hf O Hf O O Hf O Hf O Hf O O Hf O Hf O Hf Hf O Hf O O O O O Ga O O Ga O Te O Te O O O Ga Ga Ga O Ga O O", "tags": "111000110111011110001100110111010010110011110001111000000001000001000001122112111111121221121221221122221211112111222112122222222112112122121122111111111111111111111", "positions_angstrom": [[8.582, 4.863, 12.142], [3.347, 1.757, 12.932], [6.541, 2.344, 10.055], [8.991, 2.382, 6.456], [5.299, 9.043, 7.356], [9.316, 6.219, 5.37], [3.938, 1.872, 14.454], [8.52, 0.332, 11.711], [4.609, 7.704, 7.938], [1.702, 3.02, 11.072], [6.197, 2.264, 11.646], [1.705, 9.661, 9.239], [9.418, 9.768, 7.718], [10.057, 0.394, 12.307], [7.15, 5.336, 9.942], [0.401, 6.135, 12.357], [4.071, 5.361, 9.755], [3.86, 3.095, 8.244], [1.38, 1.75, 6.815], [6.755, 5.609, 5.363], [2.152, 0.622, 13.261], [4.592, 7.812, 9.561], [10.026, 8.776, 5.369], [5.055, 3.831, 6.104], [6.168, 3.835, 12.057], [8.646, 0.798, 10.127], [8.08, 2.36, 7.81], [3.673, 6.784, 10.441], [10.046, 5.089, 11.448], [1.623, 9.142, 11.734], [10.437, 7.407, 7.568], [7.435, 1.429, 12.345], [5.292, 5.45, 6.036], [2.692, 6.386, 6.387], [2.445, 0.57, 9.353], [8.342, 5.941, 8.996], [3.798, 6.817, 12.009], [9.701, 5.57, 9.901], [0.071, 2.704, 6.729], [8.96, 0.892, 5.752], [2.004, 3.949, 9.805], [0.9, 10.096, 12.838], [0.227, 3.574, 11.468], [1.316, 8.521, 10.296], [9.948, 10.167, 6.22], [8.339, 5.241, 7.555], [8.464, 3.611, 5.537], [7.555, 1.485, 9.11], [7.827, 9.397, 11.99], [2.118, 7.149, 10.072], [4.749, 1.547, 12.041], [4.161, 2.634, 6.722], [5.199, 0.071, 7.87], [8.218, 5.172, 5.936], [0.951, 0.298, 6.217], [2.693, 2.35, 6.05], [10.4, 7.28, 5.937], [2.547, 5.174, 7.48], [3.906, 0.121, 8.849], [10.226, 8.422, 10.047], [8.208, 7.57, 8.837], [5.4, 6.366, 7.403], [3.919, 6.022, 5.353], [6.625, 0.3, 8.578], [1.715, 1.569, 8.379], [2.143, 1.428, 10.732], [4.995, 1.237, 6.744], [9.597, 8.398, 8.568], [3.162, 4.442, 8.808], [3.12, 7.67, 7.281], [1.366, 6.71, 5.536], [7.073, 5.105, 11.562], [4.508, 5.11, 14.723], [1.853, 9.826, 23.643], [1.854, 6.328, 23.647], [2.766, 7.895, 17.59], [3.987, 4.636, 19.535], [1.851, 2.825, 23.643], [6.567, 9.989, 18.131], [0.216, 8.104, 18.054], [3.988, 1.07, 19.538], [5.646, 8.308, 13.923], [5.361, 2.83, 19.89], [0.188, 6.305, 19.98], [1.658, 10.045, 16.168], [4.258, 4.578, 21.633], [7.86, 6.972, 16.68], [9.507, 4.584, 21.632], [3.004, 8.076, 23.218], [5.4, 9.835, 19.966], [8.157, 9.603, 19.314], [9.511, 8.076, 21.634], [2.85, 2.851, 19.691], [3.0, 1.076, 23.216], [6.778, 1.078, 21.83], [1.408, 6.318, 18.326], [0.418, 9.826, 22.113], [5.668, 6.328, 22.118], [4.133, 8.08, 19.471], [9.412, 8.07, 19.587], [9.504, 1.082, 21.631], [1.533, 4.578, 21.829], [9.544, 9.83, 23.581], [9.542, 2.83, 23.583], [8.168, 6.449, 19.535], [9.546, 6.328, 23.589], [6.46, 6.421, 12.246], [6.845, 9.732, 16.092], [1.318, 9.931, 18.263], [9.237, 4.505, 19.463], [6.782, 4.579, 21.827], [2.648, 3.137, 12.409], [0.158, 1.145, 18.027], [2.516, 2.855, 16.234], [4.254, 1.077, 21.633], [7.105, 6.327, 23.646], [4.295, 9.829, 23.591], [0.112, 9.868, 19.991], [6.536, 2.846, 18.096], [8.249, 1.078, 23.215], [2.86, 9.719, 19.604], [4.295, 6.325, 23.586], [8.254, 8.077, 23.217], [1.538, 8.077, 21.827], [3.0, 4.575, 23.217], [7.102, 2.83, 23.644], [6.785, 8.076, 21.829], [5.664, 2.829, 22.117], [7.104, 9.826, 23.644], [9.22, 1.161, 19.456], [0.147, 2.862, 19.924], [5.666, 9.826, 22.118], [5.298, 4.735, 18.044], [5.646, 8.064, 18.049], [0.415, 2.828, 22.114], [8.122, 2.842, 19.782], [8.252, 4.578, 23.216], [1.529, 1.077, 21.826], [1.509, 2.937, 18.181], [0.417, 6.329, 22.117], [2.86, 6.466, 19.749], [6.654, 6.208, 18.223], [4.26, 8.083, 21.636], [4.292, 2.827, 23.585], [2.594, 7.359, 14.484], [0.054, 6.436, 15.411], [7.79, 1.184, 17.953], [4.24, 3.522, 15.538], [8.564, 7.413, 13.994], [4.08, 9.912, 15.621], [2.83, 1.027, 15.952], [2.66, 1.054, 17.938], [8.694, 6.038, 15.282], [5.41, 6.35, 19.996], [5.738, 10.089, 14.665], [7.823, 4.484, 17.912], [0.138, 4.609, 17.978], [2.613, 4.716, 17.999], [4.102, 6.482, 13.712], [7.225, 7.93, 12.848], [2.714, 8.553, 15.854], [5.766, 2.894, 16.271], [0.717, 7.228, 13.809], [0.463, 9.032, 13.954], [5.259, 0.993, 18.019]]}, "structure_after_r2SCAN": {"cell_angstrom": [10.5, 10.5, 29.0], "elements": "O Si O Si O O O Si Si Si Si O O O O O O O Si O O O O O O O O Si Si O O O Si Si Si Si O O O O O Si O Si Si O O Si O O O Si Si Si O O Si O O O O O O O O O O Si Si O O Si O O O O Hf O Hf O Hf O O O O O O O Hf O O O O Hf O Hf Hf Hf Hf Hf O O O O O O O O Hf Hf O O O O O O O O Hf Hf O O Hf O Hf O O Hf O Hf O Hf O O Hf O Hf O Hf Hf O Hf O O O O O Ga O O Ga O Te O Te O O O Ga Ga Ga O Ga O O", "tags": "111000110111011110001100110111010010110011110001111000000001000001000001122112111111121221121221221122221211112111222112122222222112112122121122111111111111111111111", "positions_angstrom": [[8.595, 4.923, 12.146], [3.391, 1.884, 12.877], [6.54, 2.382, 10.029], [8.991, 2.382, 6.456], [5.299, 9.043, 7.356], [9.316, 6.219, 5.37], [3.988, 2.108, 14.388], [8.555, 0.434, 11.714], [4.609, 7.704, 7.938], [1.69, 3.071, 11.046], [6.227, 2.354, 11.622], [1.71, 9.678, 9.258], [9.418, 9.768, 7.718], [10.101, 0.523, 12.285], [7.151, 5.344, 9.935], [0.418, 6.228, 12.35], [4.041, 5.362, 9.784], [3.86, 3.095, 8.244], [1.38, 1.75, 6.815], [6.755, 5.609, 5.363], [2.226, 0.726, 13.2], [4.597, 7.814, 9.549], [10.026, 8.776, 5.369], [5.055, 3.831, 6.104], [6.176, 3.916, 12.043], [8.653, 0.844, 10.119], [8.08, 2.36, 7.81], [3.672, 6.811, 10.442], [10.06, 5.16, 11.46], [1.601, 9.186, 11.751], [10.437, 7.407, 7.568], [7.473, 1.541, 12.328], [5.292, 5.45, 6.036], [2.692, 6.386, 6.387], [2.451, 0.586, 9.358], [8.342, 5.941, 8.996], [3.845, 6.931, 11.99], [9.706, 5.602, 9.902], [0.071, 2.704, 6.729], [8.96, 0.892, 5.752], [1.958, 3.959, 9.75], [0.937, 10.223, 12.824], [0.239, 3.643, 11.491], [1.31, 8.545, 10.313], [9.948, 10.167, 6.22], [8.339, 5.241, 7.555], [8.464, 3.611, 5.537], [7.546, 1.499, 9.102], [7.87, 9.508, 12.043], [2.113, 7.176, 10.089], [4.78, 1.629, 12.0], [4.161, 2.634, 6.722], [5.199, 0.071, 7.87], [8.218, 5.172, 5.936], [0.951, 0.298, 6.217], [2.693, 2.35, 6.05], [10.4, 7.28, 5.937], [2.547, 5.174, 7.48], [3.906, 0.121, 8.849], [10.224, 8.444, 10.047], [8.208, 7.57, 8.837], [5.4, 6.366, 7.403], [3.919, 6.022, 5.353], [6.625, 0.3, 8.578], [1.715, 1.569, 8.379], [2.143, 1.475, 10.72], [4.995, 1.237, 6.744], [9.597, 8.398, 8.568], [3.162, 4.442, 8.808], [3.12, 7.67, 7.281], [1.366, 6.71, 5.536], [7.094, 5.18, 11.561], [4.643, 5.49, 14.695], [1.898, 10.301, 23.466], [1.899, 6.803, 23.47], [2.77, 8.363, 17.429], [4.022, 5.096, 19.36], [1.896, 3.301, 23.466], [6.616, 10.446, 17.953], [0.24, 8.571, 17.878], [4.047, 1.526, 19.369], [5.713, 8.392, 13.925], [5.409, 3.29, 19.718], [0.235, 6.772, 19.794], [1.695, 10.503, 16.0], [4.303, 5.054, 21.457], [7.961, 7.375, 16.544], [9.553, 5.059, 21.456], [3.049, 8.552, 23.042], [5.453, 10.3, 19.785], [8.202, 10.056, 19.138], [9.556, 8.551, 21.457], [2.899, 3.302, 19.506], [3.045, 1.552, 23.039], [6.824, 1.554, 21.653], [1.442, 6.774, 18.13], [0.463, 10.301, 21.937], [5.714, 6.803, 21.941], [4.17, 8.536, 19.296], [9.448, 8.527, 19.414], [9.55, 1.558, 21.454], [1.578, 5.054, 21.652], [9.589, 10.305, 23.405], [9.587, 3.306, 23.406], [8.204, 6.911, 19.371], [9.591, 6.803, 23.412], [6.521, 6.538, 12.194], [6.904, 10.136, 15.915], [1.367, 10.365, 18.105], [9.28, 4.968, 19.302], [6.828, 5.054, 21.651], [2.678, 3.243, 12.339], [0.216, 1.604, 17.859], [2.583, 3.29, 16.074], [4.299, 1.553, 21.456], [7.15, 6.803, 23.47], [4.34, 10.304, 23.414], [0.159, 10.331, 19.814], [6.589, 3.292, 17.926], [8.295, 1.554, 23.038], [2.907, 10.173, 19.443], [4.34, 6.801, 23.41], [8.299, 8.552, 23.041], [1.583, 8.552, 21.65], [3.046, 5.051, 23.04], [7.147, 3.305, 23.468], [6.83, 8.552, 21.652], [5.71, 3.304, 21.94], [7.149, 10.302, 23.467], [9.276, 1.616, 19.277], [0.198, 3.332, 19.753], [5.711, 10.302, 21.941], [5.337, 5.183, 17.87], [5.692, 8.514, 17.876], [0.46, 3.304, 21.937], [8.178, 3.301, 19.608], [8.297, 5.054, 23.04], [1.574, 1.552, 21.65], [1.546, 3.395, 18.015], [0.462, 6.804, 21.941], [2.904, 6.927, 19.561], [6.684, 6.667, 18.069], [4.305, 8.559, 21.459], [4.337, 3.303, 23.409], [2.636, 7.651, 14.396], [0.186, 6.693, 15.448], [7.843, 1.633, 17.787], [4.309, 3.902, 15.428], [8.714, 7.438, 13.907], [4.161, 10.147, 15.508], [2.888, 1.44, 15.843], [2.716, 1.491, 17.777], [8.84, 6.234, 15.354], [5.451, 6.811, 19.822], [5.755, 10.258, 14.499], [7.87, 4.945, 17.743], [0.158, 5.053, 17.801], [2.642, 5.169, 17.833], [4.242, 6.885, 13.716], [7.325, 7.994, 12.854], [2.665, 8.961, 15.662], [5.868, 3.301, 16.094], [0.763, 7.384, 13.762], [0.502, 9.197, 13.979], [5.305, 1.44, 17.839]]}, "run_times": ["melt and quench of 2 cells with the learned potential PET-MAD, 64 runs (165 atoms): 2,039 to 6,008 s each on 4 vCPUs (AMD EPYC, Intel Xeon).", "r²SCAN relaxation, 128 runs (165 atoms): 120 to 684 s each on 16 vCPUs (AMD EPYC, Intel Xeon).", "HSE06 single point, 4 runs (165 atoms): 611 to 783 s each on 16 vCPUs (AMD EPYC)."]}